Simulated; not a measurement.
{"formula": "AgAu2In2", "space_group": "P4/mbm", "property": "orbital make-up of the electronic states", "method": {"name": "r²SCAN, with Löwdin's projections of the states", "program": "our DFT code", "known_error": "In our tests on 61 crystals, our DFT code and VASP agreed within 0.05 eV on a centre and 1 point on a share nine times in ten, but another choice of orbitals often changes a share by 10 to 60% of itself, and typically moves a centre by 0.1 eV, or by 0.3 for an early metal's d and 0.7 for a metal's p."}, "notes": ["Our DFT code projects the states on free atoms' orbitals, made orthogonal by Löwdin's method, and our own script averages over energy, so counts and shares are approximate.", "A shell's centre is the mean energy of the middle 80% of its filled states, over all its element's atoms, and its marks are the means around their 10% and 90% points. Its count includes its share of the bonds, so a formally empty shell has one too.", "Energies are from the Fermi level, and states are counted down to −12 eV, or −17 for In 5s and In 5p. A shell may have gaps between its marks, so its centre is a mean and needn't be a level. Weight in a distant band can pull a mark far out, and the centre too.", "Densities of states are of both spins, and are converged to about 5%, except beside narrow peaks and in dips. Those at the Fermi level are averaged over about 0.1 eV, so beside a steep edge they take in its tail.", "The rest of the states lies in shells that aren't named, such as most elements' outer s, or in no orbital, as between the atoms. Most metals' empty p shells aren't projected on, so their neighbours' counts and shares take in part of that weight.", "These states are calculated without spin–orbit coupling, which would split Au 5d and In 5p."], "values": {"filled_shells": {"Ag 4d": {"electrons_per_atom": 9.9, "centre_eV": -4.68, "lower_mark_eV": -5.9, "upper_mark_eV": -3.7}, "Au 5d": {"electrons_per_atom": 9.6, "centre_eV": -5.1, "lower_mark_eV": -6.3, "upper_mark_eV": -3.7}, "In 5s": {"electrons_per_atom": 1.4, "centre_eV": -5.53, "lower_mark_eV": -8.8, "upper_mark_eV": -0.8}, "In 5p": {"electrons_per_atom": 2.1, "centre_eV": -3.93, "lower_mark_eV": -7.6, "upper_mark_eV": -0.8}}, "states_at_the_fermi_level_per_eV_per_atom": 0.3, "mean_states_per_eV_per_atom_in_ranges_from_the_fermi_level": {"−1.5 to 0 eV": 0.3, "−0.3 to 0 eV": 0.3, "0 to 0.3 eV": 0.31, "0 to 1.5 eV": 0.34}, "shares_at_the_fermi_level_percent": {"In 5p": 33, "In 5s": 27, "Au 5d": 11, "Ag 4d": 2, "the rest": 28}, "states_at_the_fermi_level_per_eV_per_atom_of_its_element": {"Ag 4d": 0.032, "Au 5d": 0.086, "In 5s": 0.2, "In 5p": 0.25}}, "structure": {"cell": {"a": 7.449, "c": 3.724}, "sites": [["Ag", "2a", 0, 0, 0], ["Au", "4g", 0.1393, 0.6393, 0], ["In", "4h", 0.3358, 0.8358, 0.5]], "relaxed_in": "r²SCAN", "starting_structure": "a calculated one from the Alexandria database"}, "ground_state": {"method": "r²SCAN", "program": "our DFT code", "energy_above_hull_meV_per_atom": 102, "magnetic_order": "none"}, "notes_on_the_results": {"notes": ["Within 1.5 eV of the Fermi level the density of states, per eV and atom and averaged over about 0.1 eV, is highest (0.40) at +0.50 eV. Within 1.5 eV of the Fermi level it is lowest (0.26) at −1.05 eV.", "The remaining notes are on the crystal's structure and ground state.", "Another structure of this formula, one from Alexandria in space group Pmmn, lies 71 meV per atom below the crystal."]}, "run_times": {"this_property": ["Our DFT code, r²SCAN single point with density of states (10 atoms, 250 k-points, 1,458-point k-mesh for the density of states): 16 s on 16 vCPUs (AMD EPYC)."]}}